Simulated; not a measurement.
{"formula": "YAu2Sn", "space_group": "P6_3/mmc", "property": "relaxed structure and formation energy", "method": {"name": "r²SCAN", "program": "our DFT code", "known_error": "On alloys and other crystals with few anions or none in our tests, it missed measured formation enthalpies by 0.05 eV per atom and volumes by 1.5% on average. Its competing phases and elements may have used any of our builds. Put on one zero, their energies agreed within 0.13 meV per atom in nine of ten, but about one magnetic run in fifty ended in another state."}, "notes": ["A learned potential took the relaxation's first steps, and DFT finished it. No distortion of lower symmetry was looked for, except any that an order of spins or orbitals brings, so the crystal may be unstable against one.", "The values with spin–orbit coupling rest on a further run, with no atom moved. All the others leave it out. In our tests on six compounds, our DFT code and VASP differed by 0.01 eV per atom on average in the coupling's effect on the formation energy.", "The hull is built from a list of measured and predicted phases of these elements, in the same method. Most of those were relaxed by a learned potential and then loosely by DFT, which in a few left the potential's cell as it was.", "In our tests the cohesive energies of 22 transition metals missed by 0.4 eV per atom on average, and a compound carries its elements' errors in proportion.", "The states at the Fermi level are averaged over about 0.1 eV.", "The formation energy is relative to hcp Y (ferromagnetic in r²SCAN, unlike the real metal; the moments lower that metal by about 40 meV per Y atom), fcc Au and grey Sn.", "r²SCAN puts grey tin, the reference for Sn, about 0.1 eV per atom too far below white tin, the metal (against the real difference in Mehl et al., arXiv:2010.07168). So a metal's formation energy can be about 0.1 eV too high for each Sn atom, as our fit to measured intermetallics also finds, with a wide scatter. That changes its energy above the hull only where elemental Sn is a competing phase."], "structure": {"cell": {"a": 4.642, "c": 9.486}, "sites": [["Y", "2c", "1/3", "2/3", 0.25], ["Au", "4f", "1/3", "2/3", 0.6008], ["Sn", "2a", 0, 0, 0]], "relaxed_in": "r²SCAN", "before_relaxation": {"source": "a calculated one from the Open Quantum Materials Database", "space_group": "P6_3/mmc", "cell": {"a": 4.704, "c": 9.397}, "sites": [["Y", "2c", "1/3", "2/3", 0.25], ["Au", "4f", "1/3", "2/3", 0.5995], ["Sn", "2a", 0, 0, 0]]}}, "values": {"formation_energy_eV_per_atom": -0.737, "energy_above_hull_meV_per_atom": 19, "cohesive_energy_eV_per_atom": 4.29, "band_gap_eV": 0.0, "states_at_fermi_level_per_eV_per_atom": 0.4, "unenhanced_sommerfeld_coefficient_mJ_per_K2_per_mol_of_atoms": 0.94, "density_g_per_cm3": 11.28, "volume_Å3_per_atom": 22.13, "magnetic_order": "none", "formation_energy_with_spin_orbit_eV_per_atom": -0.75, "band_gap_with_spin_orbit_eV": 0.0, "states_at_fermi_level_with_spin_orbit_per_eV_per_atom": 0.41, "dimensions_of_bonding": 3, "is_polar": false, "nearest_neighbours_Å": {"Au–Au": 2.83, "Au–Sn": 2.85, "Y–Au": 3.03}, "neighbours": {"Y": "8 Au (6 at 3.03 and 2 at 3.33 Å) and 6 Sn at 3.58 Å", "Au": "4 Au (1 at 2.83 and 3 at 3.29 Å), 3 Sn at 2.85 Å and 4 Y (3 at 3.03 and 1 at 3.33 Å)", "Sn": "6 Au at 2.85 Å and 6 Y at 3.58 Å"}, "lowest_mixture_of_other_formulas": [{"formula": "YAuSn", "space_group": "F-43m", "share_of_atoms": 0.5, "formation_energy_eV_per_atom": -0.963, "structure_is_by_analogy": true}, {"formula": "YAu3", "space_group": "Pmmn", "share_of_atoms": 0.333, "formation_energy_eV_per_atom": -0.759, "structure_is_from": "the Materials Project"}, {"formula": "AuSn", "space_group": "P6_3/mmc", "share_of_atoms": 0.167, "formation_energy_eV_per_atom": -0.13, "structure_is_from": "the Materials Project"}], "energy_above_that_mixture_meV_per_atom": 19}, "notes_on_the_results": {"notes": ["The YAuSn in the mixture lies 51 meV per atom below a measured form, which is in space group P6_3mc (COD 1510305).", "Another structure of this formula, one from the Materials Project in space group Fm-3m, lies 36 meV per atom above the crystal.", "No lower state came from starting with parallel or opposed spins."]}, "run_times": {"relaxation_and_ground_state": ["The learned potential PET-MAD, first guess at the structure, which DFT may not use (8 atoms): 15 s on 4 vCPUs (AMD EPYC).", "Our DFT code, r²SCAN single point, 7 runs (8 atoms): from 7 s (256 k-points, light settings) to 17 s (256 k-points, spin-polarised, light settings) on 4 vCPUs (AMD EPYC), summing to 84 s.", "Our DFT code, r²SCAN single point, 3 runs (16 atoms, 128 k-points, spin-polarised, light settings): 10 to 18 s each on 16 vCPUs (AMD EPYC), summing to 43 s.", "Our DFT code, r²SCAN relaxation (8 atoms, 256 k-points, 5 steps): 13 s on 4 vCPUs (AMD EPYC).", "Our DFT code, r²SCAN relaxation (8 atoms, 726 k-points, 4 steps): 10 s on 16 vCPUs (AMD EPYC).", "Our DFT code, r²SCAN single point with band energies (8 atoms, 405 k-points, bands at 114 k-points): 23 s on 4 vCPUs (AMD EPYC).", "Our DFT code, r²SCAN single point with density of states (8 atoms, 147 k-points, 1,176-point k-mesh for the density of states): 16 s on 4 vCPUs (AMD EPYC).", "Our DFT code, r²SCAN+SOC single point with density of states (8 atoms, 147 k-points, 1,176-point k-mesh for the density of states): 12 s on 16 vCPUs (AMD EPYC).", "Together these used 27 vCPU-minutes."]}}